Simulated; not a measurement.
{"formula": "ZnSiSb2", "space_group": "I-42d", "property": "refractive index and optical absorption", "method": {"name": "r²SCAN+rVV10 by independent particles, moved to HSE06's gap, without excitons, local fields, phonons or spin–orbit coupling", "program": "dft", "known_error": "In our tests on 54 crystals with direct gaps over 1.2 eV, it missed the refractive index measured below the gap by 3% on average, while Abbe numbers were about a quarter too high, and absorption near the edge was often only half the measured."}, "notes": ["The onsets share the error of HSE06's gap. In our tests on 150 semiconductors to which it gave 1 to 4 eV, HSE06 missed the measured gap by 0.3 eV on average, and was up to about 1 eV too narrow in ionic ones.", "The remaining notes are on the crystal's structure and ground state.", "Without spin–orbit coupling, a narrow gap in r²SCAN+rVV10 of a compound of Sb, Te, Hg or Tl can be too wide as well as too narrow.", "With spin–orbit coupling a gap in r²SCAN+rVV10 is usually too narrow, so it needn't be nearer the real one than the gap without."], "caution": "Some of these results are doubtful; see the notes after them.", "structure": {"cell": {"a": 6.038, "c": 11.898}, "sites": [["Zn", "4a", 0, 0, 0], ["Si", "4b", 0, 0, 0.5], ["Sb", "8d", 0.2541, 0.25, 0.125]], "relaxed_in": "r²SCAN+rVV10", "starting_structure": "a calculated one from the Alexandria database"}, "values": {"refractive_index_at_long_wavelengths": 3.62, "electronic_permittivity": 13.1, "refractive_index_at_589_nm": 5.3, "refractive_index_at_589_nm_by_polarisation": {"across c": 5.26, "along c": 5.39}, "birefringence_at_long_wavelengths": 0.031, "birefringence_at_589_nm": 0.136, "abbe_number": null, "onset_of_direct_absorption_at_1_per_μm_eV": 1.51, "onset_above_band_gap_eV": 0.33, "onset_of_direct_absorption_at_10_per_μm_eV": 2.04, "direct_absorption_at_589_nm_per_μm": 18, "efficiency_of_an_ideal_solar_cell_0.5_μm_thick_by_direct_absorption_percent": 22.9}, "ground_state": {"method": "r²SCAN+rVV10", "program": "dft", "energy_above_hull_meV_per_atom": 40, "magnetic_order": "none"}, "notes_on_the_results": {"notes": ["Every transition is moved up by 0.36 eV, which makes the least direct gap 1.39 eV, as in HSE06. The band gap in HSE06 is 1.18 eV, and without phonons nothing is absorbed between the two.", "The transition across r²SCAN+rVV10's least direct gap, at Γ, is allowed: its Kane energy 2|p|²/m is 5.52 eV, as a mean over polarisations (0.00 across c and 17 along c). Another strong transition lies only 0.08 eV higher, and isn't counted.", "The polarisations' onsets lie close together: their spread, from where one reaches 1 per μm to where all do, is 0.07 eV.", "Up to 8 eV, the mean ε₂, smoothed, has a peak of 22 at 4.0 eV.", "Light of 589 nm lies above the direct gap, so the index there is the real part of a complex one, which we haven't tested and which can change fast with the wavelength. The mean index doesn't rise from 656 nm to 486, where it is 4.63 and 4.28, so it has no Abbe number.", "Sunlight (AM1.5G) offers 41.0 mA/cm² above the band gap of 1.18 eV, of which a film 500 nm thick on a mirror, with no reflection at its front, absorbs 28.4 by direct transitions. With only the radiative loss of a perfect absorber with that gap, a film's efficiency would be 22.9%.", "Spin–orbit coupling, which is left out, narrows the least direct gap by 0.19 eV, and may move the onsets by as much."]}, "run_times": {"this_property": ["HSE06 single point with band energies (8 atoms, 75 k-points, bands at 5 k-points): 28 s on 16 vCPUs (AMD EPYC).", "r²SCAN+rVV10 single point with independent-particle optics, 2 runs (8 atoms, 147 k-points): 28 s (1 k-point for the optics, 13 empty bands) and 2.0 min (40 empty bands) on 4 vCPUs (AMD EPYC).", "Together these used 17 vCPU-minutes."]}}